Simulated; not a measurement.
{"title": "As₄(g) → As₄*, on AlAs(110)", "sort": "adsorption of a growth species", "process": "epitaxy on AlAs from the vapour, or its doping, pretreatment or contamination", "equation": "As₄(g) → As₄*", "surface": "AlAs(110): unreconstructed, and the face of cleavage rather than the usual one of growth. It is clean. In the equation, * marks a group on the surface.", "molecules": ["tetraarsenic"], "series": [{"series": "adsorption of a growth species, as the reaction changes (crystal: AlAs; face: (110); cover: none)", "what_changes": "the reaction", "here": "As₄(g) → As₄*"}, {"series": "adsorption of a growth species, as the crystal changes (reaction: As₄(g) → As₄*; face: (110); cover: none)", "what_changes": "the crystal", "here": "AlAs"}, {"series": "adsorption of a growth species, as the face changes (reaction: As₄(g) → As₄*; crystal: AlAs; cover: none)", "what_changes": "the face", "here": "(110)"}], "method": {"slab": "The slab has 5 atomic layers, and was built at the bulk's r²SCAN+rVV10 lattice constants. Its lowest layer is held, as is the underside's ending of H. The top's reconstruction and cover were chosen, and weren't tested against others. For this record DFT relaxed all but the 24 held atoms of the slab's 72 (Al₃₀As₃₀H₁₂), in a periodic cell of 12.02 by 11.33 Å at 90° (1.36 nm²) that is 25 Å high. Any DFT that went into making the slab beforehand, as for its lattice constants, was done in our DFT code, another plane-wave PAW code.", "dft": "Plane-wave PAW DFT in VASP 6.6.1, with a cutoff of 500 eV, a 2×2 mesh of k-points shifted from Γ by 0.5 and 0.5 of a step, Gaussian smearing of 0.02 eV and a dipole correction. Each gas is one molecule in a box, at the same cutoff. The PAW datasets are VASP's Al, As_d and H_GW, whose projectors are applied in real space on slabs. Structures were converged on r²SCAN+rVV10's own forces, to 0.03 eV/Å unless a doubt says otherwise, by our optimiser, in which a learned potential only chooses the next point. Each energy is then a single point from a fresh start, with its total moment held at a whole number. Where a closed shell on a slab had orbitals that polarise easily, or a narrow gap, a start with opposed moments was tried too, and a triplet if that won, if the gap was narrow or, in r²SCAN+rVV10, if one atom had filled and empty levels close together. A molecule with a small gap was tried at other total moments. Other methods began from r²SCAN+rVV10's moments, and on a slab kept an open shell's total. The lowest state is given, and that search can miss a lower one. The values in HSE06-D3(BJ), rev-vdW-DF2 and RPBE are such single points on r²SCAN+rVV10's structures, and not those methods' own minima or saddles. RPBE has no dispersion term, so can put a state that dispersion binds, as it does a large adsorbed molecule, far too high. Short launches in RPBE start each run, seed its spins, and print the charges of r²SCAN+rVV10's orbitals, which they then hold still. Their energies and forces, of which VASP can warn, aren't used.", "search": "Where a state's sites or forms were searched, that was done with the potential PET-MAD (PET-MAD-S 1.6, learned from r²SCAN without spin), with D3(BJ) added. DFT relaxed the lowest few, and its lowest is given, passing over any that were seen to have split or swapped atoms. A lower form may exist."}, "known_errors": ["This sort of step hasn't been checked against measurements. Where 17 of our saddles' energies from the gas were set against experiments, mostly for small molecules on silicon and metals, r²SCAN+rVV10 was off by 0.38 eV on average (70% of their mean size), and too low in 16. On the same structures the error was 0.30 eV (55%) in rev-vdW-DF2, 0.28 eV (51%) in RPBE. These checks, and any counts of repeated searches, are from calculations in our DFT code, another code. On our DFT code's structures for 81 cases, VASP's barriers and energies differed from that code's by a mean 0.016 eV in r²SCAN+rVV10 (1.4% of their mean size), by 0.009 eV or less in HSE06-D3(BJ) and RPBE (under 1%), and by 0.031 eV in rev-vdW-DF2 (3%). In the 38 quickest of 64 cases that were repeated whole, r²SCAN+rVV10's values differed by a median 0.013 eV (1%). But three of those searches ended with another path or site, and had values up to fourfold, or 1.5 eV, apart.", "In our DFT code, a finer k-mesh moved barriers and reaction energies by under 0.01 eV on average (under 1%), and by 0.17 eV at most.", "Energies are electronic ones, extrapolated to no smearing, with no zero-point, thermal or entropy terms and no spin–orbit coupling. They hold for this slab and coverage, and the slab's size wasn't varied for this case."], "values": [{"quantity": "adsorption energy", "definition": "The energy with the molecule in the lowest place that was found, less that of the surface and the molecule apart, so it's negative where it binds. No path from the gas was calculated.", "eV": {"r²SCAN+rVV10": -0.86, "HSE06-D3(BJ)": -1.29, "rev-vdW-DF2": -0.81, "RPBE": 0.07}, "agreement": "The slab's 3 methods with dispersion agree on the sign, and span 0.48 eV, or 56% of r²SCAN+rVV10's value. RPBE, without dispersion, has the opposite sign to r²SCAN+rVV10."}], "notes": ["HSE06-D3(BJ)'s exact exchange is on VASP's coarser grid (PRECFOCK = Fast). "], "states": {"about": "All of these are r²SCAN+rVV10's, unless a key names another method. An atom's number is its place in the cell, and a bonded neighbour is any atom within about 1.3 times the sum of the covalent radii, which at a saddle can be a mere contact. A slab's gap and edges are those of the whole thin slab at its k-points, surface states and underside included, so they aren't the material's own. Those points omit Γ, so they can overstate even the slab's gap, and serve only to compare states. Where a molecule has no bound empty level, its LUMO is a state of its box. The dipole is the whole cell's, and is positive where its positive end is on top. Bader's charges are left out where their basins were doubtful, and on a slab with covalent bonds between like atoms, where their signs can mislead. Hirshfeld's are on another scale, and are usually several times smaller. ", "each": [{"state": "the surface", "formula": "Al₃₀As₃₀H₁₂", "forms_relaxed_by_dft": 1, "gap_eV": {"r²SCAN+rVV10": 1.85, "HSE06-D3(BJ)": 2.2}, "band_edges_from_the_vacuum_eV": {"r²SCAN+rVV10": {"highest_filled": -5.81, "lowest_empty": -3.96}, "HSE06-D3(BJ)": {"highest_filled": -6.0, "lowest_empty": -3.8}}, "dipole_e_Å": 0.06}, {"state": "As₄ in the gas", "formula": "As₄", "bonded_neighbours_Å": {"As1": "As3 2.42, As2 2.43, As4 2.43", "As2": "As4 2.42, As1 2.43, As3 2.43"}, "hirshfeld_charges_e": {"As1": 0.0, "As2": 0.0}, "homo_lumo_gap_eV": {"r²SCAN+rVV10": 4.6, "HSE06-D3(BJ)": 5.15}}, {"state": "As₄ on the surface", "formula": "Al₃₀As₃₄H₁₂", "forms_relaxed_by_dft": 4, "bonded_neighbours_Å": {"As73": "As76 2.40, As74 2.44, As75 2.64, As10 2.90, Al7 2.73", "As74": "As75 2.41, As73 2.44, As76 2.46"}, "hirshfeld_charges_e": {"As73": 0.06, "As74": 0.04}, "gap_eV": {"r²SCAN+rVV10": 1.78, "HSE06-D3(BJ)": 2.12}, "band_edges_from_the_vacuum_eV": {"r²SCAN+rVV10": {"highest_filled": -5.29, "lowest_empty": -3.51}, "HSE06-D3(BJ)": {"highest_filled": -5.46, "lowest_empty": -3.34}}, "dipole_e_Å": 0.36, "positions_Å": "Al7 0.03 5.35 15.25; As10 2.02 9.82 15.38; As73 1.07 7.42 16.70; As74 1.69 6.63 18.93; As75 -0.32 5.61 18.06; As76 -0.33 7.99 18.57"}]}, "run_times": ["relaxations with the learned potential PET-MAD and D3(BJ) (76 atoms): 135 s on 8 vCPUs (AMD EPYC).", "r²SCAN+rVV10 relaxation in VASP, with the learned potential PET-MAD choosing the steps, 5 runs (72 to 76 atoms): 685 to 3,886 s each on 32 vCPUs (AMD EPYC, Intel Xeon).", "r²SCAN+rVV10 single point in VASP, after a rough start in RPBE, 5 runs (72 to 76 atoms): 297 to 1,303 s each on 32 vCPUs (AMD EPYC).", "rev-vdW-DF2 single point in VASP, after a rough start in RPBE, 2 runs (72 to 76 atoms): 620 to 732 s each on 32 vCPUs (AMD EPYC).", "RPBE single point in VASP, after a rough start in RPBE, 2 runs (72 to 76 atoms): 380 to 1,086 s each on 32 vCPUs (Intel Xeon).", "HSE06-D3(BJ) single point in VASP, after a rough start in RPBE, 2 runs (72 to 76 atoms): 3,199 to 18,390 s each on 32 vCPUs (AMD EPYC, Intel Xeon).", "r²SCAN+rVV10 relaxation of a molecule in VASP, with the learned potential PET-MAD choosing the steps (4 atoms): 1,294 s on 8 vCPUs (Intel Xeon).", "r²SCAN+rVV10 single point of a molecule in VASP, after a rough start in RPBE (4 atoms): 124 s on 8 vCPUs (AMD EPYC).", "rev-vdW-DF2 single point of a molecule in VASP, after a rough start in RPBE (4 atoms): 41 s on 8 vCPUs (AMD EPYC).", "RPBE single point of a molecule in VASP, after a rough start in RPBE (4 atoms): 36 s on 8 vCPUs (Intel Xeon).", "HSE06-D3(BJ) single point of a molecule in VASP, after a rough start in RPBE (4 atoms): 40 s on 8 vCPUs (Intel Xeon)."]}